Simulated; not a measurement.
{"material": "amorphous P₀.₈Sc₀.₂O₂.₃ on InP", "family": "amorphous insulators on silicon, germanium and other cubic channels", "design": {"channel": "InP", "host": "P", "guest": "Sc", "share": 0.2, "nitrogen": 0}, "what": "one periodic stack of amorphous P₀.₈Sc₀.₂O₂.₃ and InP(001), with two interfaces", "formula": "In48Sc9O118P77", "method": "A stack is periodic, with two abrupt interfaces on InP(001), and has no native oxide, interlayer, hydrogen or fixed charge. Both of the channel's faces end in In. The insulator has just enough extra anions to take the electrons of the faces' cut bonds. The insulator was melted and quenched between the faces by the learned potential PET-MAD, with every mass set to 25 u, under restraints that keep the channel whole, its back bonds free of anions, the anions apart and the film unpolarised. Then r²SCAN relaxed it for up to about eight steps at one k-point, with the channel's inner planes held, and lined up the two sides by the potentials at their atoms. The insulator's edges are medians over 5 cells of the glass alone, which PET-MAD quenched and r²SCAN relaxed. They are from PBE0 with 1/ε∞ of exact exchange, in one snapshot of PET-MAD's zero-point and 300 K vibrations. The channel's edges are HSE06's at r²SCAN's lattice, with the valence edge raised as spin–orbit coupling raises r²SCAN's. The code is our DFT code, but for the channel's lattice and spin–orbit shift and the glass's ε∞, which are VASP's.", "check_against_measurements": {"summary": "This method failed its check, against internal photoemission from one group on 12 channels and photoemission from seven groups on silicon. Between channels, a change in the insulator's conduction edge over the channel's valence edge was 0.68 eV off (root mean square), where 0.5 was allowed and predicting no change gives 0.70. A change of insulator was 0.69 eV off for electrons, against 0.64, and 0.87 for holes, against 0.92. Without silica, both were about twice as far off as predicting no change. Against internal photoemission, the conduction edges of insulators other than silica lay 0.5 eV too low on silicon, on average, and 0.5 eV too high on germanium. Barriers for holes were 0.7 eV too high on average, and Al₂O₃'s and HfO₂'s on silicon 0.9 to 2.3 eV too high. Nine of the alloy channels weren't compared, SiGe among them. The channel's gap, which the barrier for electrons subtracts, is unchecked, as are the density, the permittivity and the bonds.", "properties": {}}, "caveats": ["The potential feels no long-range field, and it sets where the ions near the interface end up, and so the interface's dipole. Melting eight pairs again in r²SCAN moved their mean barriers by up to 0.7 eV, and the standard errors leave that out.", "A stack has a gap if r²SCAN gives it over 0.3 eV at its one k-point. The others are averaged in, and the mean is unsound if they are the majority.", "By our own rule, a cell is partly crystallised if its cations' strongest Bragg peak is over half a perfect crystal's. Glassy ones have 0.15 to 0.4 of it, and some lie between.", "The hybrid's gaps of these glasses can miss those of real films by about 2 eV either way. Silica's is 9.9 eV against a measured 8.9 (Afanas'ev and Stesmans, 2000)."], "this_stack": {"electron_barrier_ev": 5.085, "hole_barrier_ev": 2.441, "r2scan_gap_at_one_k_point_ev": 1.283}, "mean_of_all_stacks": {"electron_barrier_ev": 4.974, "hole_barrier_ev": 2.552, "percent_with_a_gap": 70.0}, "partly_crystallised": false, "strongest_bragg_peak_of_the_cations": 0.166, "mean_atom_of_the_channel_faces": {"bonds_to_insulator_anions": 2.562, "bonds_to_insulator_cations": 0.125, "bonds_along_the_face": 0.0, "share_with_under_four_bonds": 0.0}, "largest_force_left_ev_angstrom": 0.157, "quench_ps": 13.8, "structure_from_learned_potential": {"lattice_angstrom": [[11.81, 0.0, 0.0], [0.0, 11.81, 0.0], [0.0, 0.0, 36.351]], "sites_fractional": [["In", 0.049, 0.0374, 0.4114], ["In", 0.2613, 0.2621, 0.4121], ["In", 0.9961, 0.488, 0.4006], ["In", 0.2497, 0.7364, 0.4073], ["In", 0.5215, 0.0151, 0.4077], ["In", 0.7393, 0.251, 0.3932], ["In", 0.4672, 0.4857, 0.4039], ["In", 0.7277, 0.7307, 0.4089], ["P", 0.1305, 0.3682, 0.3649], ["P", 0.3822, 0.1298, 0.3693], ["P", 0.1295, 0.8783, 0.3702], ["P", 0.3683, 0.6245, 0.3619], ["P", 0.6141, 0.3879, 0.3606], ["P", 0.8849, 0.1192, 0.3682], ["P", 0.6343, 0.8786, 0.3652], ["P", 0.8735, 0.629, 0.3652], ["In", 0.0004, 0.2491, 0.3247], ["In", 0.2573, 0.0018, 0.3274], ["In", 0.0027, 0.7546, 0.3263], ["In", 0.2455, 0.4971, 0.3235], ["In", 0.4965, 0.2482, 0.3242], ["In", 0.7555, 0.0003, 0.3248], ["In", 0.5033, 0.755, 0.3256], ["In", 0.7529, 0.5056, 0.3235], ["P", 0.125, 0.125, 0.2843], ["P", 0.375, 0.375, 0.2843], ["P", 0.125, 0.625, 0.2843], ["P", 0.375, 0.875, 0.2843], ["P", 0.625, 0.125, 0.2843], ["P", 0.875, 0.375, 0.2843], ["P", 0.625, 0.625, 0.2843], ["P", 0.875, 0.875, 0.2843], ["In", 0.0, 0.0, 0.2437], ["In", 0.25, 0.25, 0.2437], ["In", 0.0, 0.5, 0.2437], ["In", 0.25, 0.75, 0.2437], ["In", 0.5, 0.0, 0.2437], ["In", 0.75, 0.25, 0.2437], ["In", 0.5, 0.5, 0.2437], ["In", 0.75, 0.75, 0.2437], ["P", 0.125, 0.375, 0.2031], ["P", 0.375, 0.125, 0.2031], ["P", 0.125, 0.875, 0.2031], ["P", 0.375, 0.625, 0.2031], ["P", 0.625, 0.375, 0.2031], ["P", 0.875, 0.125, 0.2031], ["P", 0.625, 0.875, 0.2031], ["P", 0.875, 0.625, 0.2031], ["In", 0.0, 0.25, 0.1624], ["In", 0.25, 0.0, 0.1624], ["In", 0.0, 0.75, 0.1624], ["In", 0.25, 0.5, 0.1624], ["In", 0.5, 0.25, 0.1624], ["In", 0.75, 0.0, 0.1624], ["In", 0.5, 0.75, 0.1624], ["In", 0.75, 0.5, 0.1624], ["P", 0.125, 0.125, 0.1218], ["P", 0.375, 0.375, 0.1218], ["P", 0.125, 0.625, 0.1218], ["P", 0.375, 0.875, 0.1218], ["P", 0.625, 0.125, 0.1218], ["P", 0.875, 0.375, 0.1218], ["P", 0.625, 0.625, 0.1218], ["P", 0.875, 0.875, 0.1218], ["In", 0.9994, 0.0038, 0.0801], ["In", 0.2465, 0.2561, 0.0815], ["In", 0.9877, 0.5127, 0.0824], ["In", 0.2456, 0.7575, 0.0816], ["In", 0.5102, 0.9914, 0.0806], ["In", 0.7544, 0.2471, 0.0805], ["In", 0.4996, 0.5017, 0.0821], ["In", 0.7592, 0.7401, 0.0804], ["P", 0.1244, 0.3984, 0.0468], ["P", 0.3816, 0.1272, 0.0459], ["P", 0.124, 0.881, 0.038], ["P", 0.3788, 0.635, 0.0442], ["P", 0.6385, 0.3879, 0.0419], ["P", 0.8812, 0.1257, 0.034], ["P", 0.6453, 0.8668, 0.0381], ["P", 0.883, 0.6304, 0.0344], ["In", 0.0104, 0.2764, 0.0036], ["In", 0.2634, 0.0058, 0.0034], ["In", 0.04, 0.7448, 0.9889], ["In", 0.2351, 0.5356, 0.0031], ["In", 0.5237, 0.2419, 0.0107], ["In", 0.7932, 0.9605, 0.9944], ["In", 0.5115, 0.7373, 0.0011], ["In", 0.7731, 0.4795, 0.9932], ["O", 0.1227, 0.1259, 0.7159], ["O", 0.978, 0.6122, 0.9541], ["O", 0.2473, 0.3002, 0.8185], ["O", 0.0056, 0.4697, 0.9046], ["O", 0.2725, 0.2665, 0.5169], ["O", 0.1841, 0.2649, 0.5807], ["O", 0.894, 0.181, 0.5963], ["O", 0.9865, 0.1907, 0.665], ["O", 0.6632, 0.1719, 0.744], ["O", 0.9127, 0.8248, 0.5114], ["O", 0.2896, 0.4469, 0.6935], ["P", 0.4649, 0.5652, 0.9298], ["P", 0.8814, 0.8361, 0.7695], ["O", 0.1455, 0.4478, 0.8537], ["O", 0.4185, 0.8704, 0.422], ["P", 0.2862, 0.3702, 0.6628], ["P", 0.7256, 0.6359, 0.5617], ["P", 0.7761, 0.1174, 0.6051], ["P", 0.4113, 0.9912, 0.8206], ["P", 0.0118, 0.8743, 0.4919], ["O", 0.0385, 0.3334, 0.8061], ["O", 0.2141, 0.4144, 0.6287], ["P", 0.0406, 0.0402, 0.5444], ["Sc", 0.0074, 0.7857, 0.837], ["O", 0.7802, 0.1683, 0.6456], ["Sc", 0.4196, 0.3556, 0.5272], ["O", 0.7319, 0.8305, 0.4551], ["P", 0.7277, 0.2807, 0.926], ["O", 0.0169, 0.4061, 0.4545], ["P", 0.4526, 0.9012, 0.9451], ["P", 0.2216, 0.9132, 0.6638], ["O", 0.2714, 0.2814, 0.9354], ["O", 0.7329, 0.5449, 0.9422], ["O", 0.5578, 0.473, 0.6681], ["O", 0.473, 0.2696, 0.9558], ["O", 0.6139, 0.1059, 0.9855], ["O", 0.0128, 0.1013, 0.7842], ["P", 0.2312, 0.1394, 0.6928], ["O", 0.6694, 0.3767, 0.9032], ["O", 0.9448, 0.8352, 0.889], ["Sc", 0.9934, 0.9983, 0.7025], ["O", 0.1538, 0.8795, 0.6248], ["O", 0.0702, 0.2184, 0.9405], ["O", 0.4004, 0.2976, 0.7694], ["O", 0.5252, 0.2701, 0.6954], ["O", 0.1528, 0.1492, 0.4342], ["O", 0.2939, 0.0913, 0.5586], ["O", 0.2134, 0.8164, 0.867], ["O", 0.6467, 0.3947, 0.4601], ["O", 0.761, 0.8334, 0.7613], ["O", 0.6011, 0.9996, 0.4587], ["O", 0.926, 0.6806, 0.4449], ["O", 0.7113, 0.5709, 0.4341], ["P", 0.0844, 0.5424, 0.8763], ["O", 0.5134, 0.2623, 0.4903], ["O", 0.2217, 0.2533, 0.67], ["O", 0.1715, 0.6015, 0.899], ["O", 0.3518, 0.7058, 0.4553], ["O", 0.0164, 0.6177, 0.852], ["P", 0.2279, 0.1881, 0.5464], ["O", 0.182, 0.2062, 0.9964], ["O", 0.7475, 0.7526, 0.576], ["O", 0.9047, 0.9288, 0.8073], ["O", 0.3626, 0.3859, 0.4328], ["O", 0.8335, 0.4818, 0.4824], ["O", 0.9784, 0.019, 0.9219], ["O", 0.3342, 0.8657, 0.6634], ["O", 0.7249, 0.9945, 0.9417], ["O", 0.3859, 0.654, 0.9175], ["P", 0.9026, 0.2351, 0.6395], ["O", 0.4107, 0.9163, 0.9856], ["Sc", 0.9043, 0.4176, 0.5769], ["P", 0.693, 0.5147, 0.9038], ["O", 0.5099, 0.5741, 0.9686], ["O", 0.7311, 0.2191, 0.4901], ["P", 0.0343, 0.9229, 0.613], ["O", 0.9647, 0.3836, 0.5235], ["O", 0.5112, 0.0181, 0.9314], ["O", 0.0934, 0.7695, 0.4808], ["O", 0.6727, 0.1685, 0.5846], ["O", 0.0756, 0.0271, 0.5853], ["O", 0.3536, 0.8622, 0.8123], ["P", 0.5403, 0.6088, 0.5387], ["O", 0.5388, 0.6893, 0.4226], ["O", 0.3462, 0.3967, 0.9903], ["O", 0.6422, 0.1768, 0.9189], ["O", 0.1331, 0.4577, 0.9603], ["O", 0.4604, 0.7012, 0.5414], ["P", 0.0159, 0.4918, 0.9481], ["O", 0.602, 0.2976, 0.6316], ["O", 0.9681, 0.8487, 0.5876], ["O", 0.1011, 0.1489, 0.5311], ["P", 0.3736, 0.3484, 0.9532], ["O", 0.731, 0.3673, 0.5792], ["O", 0.936, 0.738, 0.7909], ["P", 0.2387, 0.8896, 0.8334], ["P", 0.289, 0.3606, 0.7769], ["O", 0.9067, 0.8578, 0.961], ["O", 0.8393, 0.2499, 0.9092], ["O", 0.801, 0.1028, 0.7885], ["P", 0.9791, 0.8907, 0.9249], ["O", 0.9315, 0.4092, 0.968], ["P", 0.0376, 0.6609, 0.462], ["Sc", 0.0401, 0.248, 0.7569], ["O", 0.4262, 0.057, 0.7855], ["O", 0.3557, 0.8798, 0.9201], ["O", 0.0935, 0.9398, 0.52], ["O", 0.0962, 0.8447, 0.9376], ["O", 0.9163, 0.0397, 0.538], ["P", 0.525, 0.3551, 0.6648], ["O", 0.562, 0.5541, 0.9008], ["O", 0.2817, 0.0163, 0.8403], ["O", 0.8233, 0.3924, 0.4203], ["P", 0.1295, 0.326, 0.8351], ["O", 0.8425, 0.0713, 0.7199], ["P", 0.6293, 0.2995, 0.59], ["P", 0.627, 0.2545, 0.4713], ["O", 0.2926, 0.4397, 0.5637], ["P", 0.188, 0.1897, 0.9546], ["Sc", 0.4817, 0.1781, 0.7435], ["O", 0.1948, 0.3116, 0.752], ["P", 0.9646, 0.451, 0.4891], ["O", 0.5058, 0.4993, 0.5202], ["O", 0.2365, 0.0727, 0.9483], ["O", 0.6116, 0.2062, 0.4311], ["O", 0.9717, 0.9706, 0.6454], ["O", 0.2061, 0.6877, 0.9749], ["O", 0.1024, 0.2444, 0.8658], ["O", 0.0247, 0.5729, 0.4955], ["O", 0.8671, 0.2605, 0.747], ["Sc", 0.977, 0.1634, 0.8927], ["O", 0.9148, 0.0976, 0.8465], ["O", 0.2249, 0.0532, 0.6595], ["Sc", 0.8164, 0.8914, 0.5539], ["O", 0.0772, 0.4491, 0.5811], ["O", 0.7556, 0.5508, 0.8717], ["O", 0.7739, 0.9943, 0.599], ["O", 0.9902, 0.9451, 0.4584], ["O", 0.8306, 0.5634, 0.5641], ["O", 0.2933, 0.4824, 0.7829], ["P", 0.7893, 0.1558, 0.7465], ["O", 0.669, 0.6402, 0.5215], ["P", 0.6437, 0.8929, 0.4779], ["O", 0.1341, 0.8969, 0.6934], ["O", 0.5005, 0.9881, 0.8484], ["O", 0.4017, 0.3365, 0.644], ["O", 0.1254, 0.618, 0.434], ["O", 0.6119, 0.5819, 0.5777], ["P", 0.6246, 0.0723, 0.9454], ["P", 0.1941, 0.3994, 0.5861], ["O", 0.5231, 0.309, 0.568], ["O", 0.7285, 0.3088, 0.9663], ["O", 0.8983, 0.3596, 0.6316], ["O", 0.5304, 0.8119, 0.4791], ["P", 0.7533, 0.4613, 0.4482], ["O", 0.3977, 0.4451, 0.9247], ["O", 0.9622, 0.8826, 0.7404], ["Sc", 0.2384, 0.7467, 0.9201], ["O", 0.3404, 0.13, 0.713], ["P", 0.4607, 0.7674, 0.4449], ["P", 0.9129, 0.0611, 0.8069], ["O", 0.5452, 0.8119, 0.9487], ["O", 0.684, 0.9125, 0.5166], ["O", 0.1316, 0.8819, 0.8108]]}, "structure_after_r2scan": {"lattice_angstrom": [[11.81, 0.0, 0.0], [0.0, 11.81, 0.0], [0.0, 0.0, 36.351]], "sites_fractional": [["In", 0.0334, 0.0403, 0.4136], ["In", 0.2594, 0.2566, 0.4136], ["In", 0.9968, 0.4875, 0.4], ["In", 0.237, 0.7456, 0.4056], ["In", 0.5083, 0.9928, 0.4071], ["In", 0.7225, 0.2499, 0.3934], ["In", 0.4596, 0.4923, 0.4132], ["In", 0.7471, 0.738, 0.41], ["P", 0.1305, 0.3646, 0.3656], ["P", 0.3789, 0.1226, 0.3703], ["P", 0.1165, 0.8839, 0.3701], ["P", 0.3623, 0.6219, 0.3649], ["P", 0.5966, 0.3888, 0.3618], ["P", 0.8752, 0.122, 0.3696], ["P", 0.6352, 0.8702, 0.366], ["P", 0.873, 0.6234, 0.3638], ["In", 0.9973, 0.2477, 0.3253], ["In", 0.2522, 0.0001, 0.3275], ["In", 0.0006, 0.7515, 0.3257], ["In", 0.2455, 0.496, 0.3241], ["In", 0.492, 0.244, 0.3245], ["In", 0.7527, 0.9983, 0.3251], ["In", 0.4981, 0.748, 0.3264], ["In", 0.7445, 0.4977, 0.3246], ["P", 0.125, 0.125, 0.2843], ["P", 0.375, 0.375, 0.2843], ["P", 0.125, 0.625, 0.2843], ["P", 0.375, 0.875, 0.2843], ["P", 0.625, 0.125, 0.2843], ["P", 0.875, 0.375, 0.2843], ["P", 0.625, 0.625, 0.2843], ["P", 0.875, 0.875, 0.2843], ["In", 0.0, 0.0, 0.2437], ["In", 0.25, 0.25, 0.2437], ["In", 0.0, 0.5, 0.2437], ["In", 0.25, 0.75, 0.2437], ["In", 0.5, 0.0, 0.2437], ["In", 0.75, 0.25, 0.2437], ["In", 0.5, 0.5, 0.2437], ["In", 0.75, 0.75, 0.2437], ["P", 0.125, 0.375, 0.2031], ["P", 0.375, 0.125, 0.2031], ["P", 0.125, 0.875, 0.2031], ["P", 0.375, 0.625, 0.2031], ["P", 0.625, 0.375, 0.2031], ["P", 0.875, 0.125, 0.2031], ["P", 0.625, 0.875, 0.2031], ["P", 0.875, 0.625, 0.2031], ["In", 0.0, 0.25, 0.1624], ["In", 0.25, 0.0, 0.1624], ["In", 0.0, 0.75, 0.1624], ["In", 0.25, 0.5, 0.1624], ["In", 0.5, 0.25, 0.1624], ["In", 0.75, 0.0, 0.1624], ["In", 0.5, 0.75, 0.1624], ["In", 0.75, 0.5, 0.1624], ["P", 0.125, 0.125, 0.1218], ["P", 0.375, 0.375, 0.1218], ["P", 0.125, 0.625, 0.1218], ["P", 0.375, 0.875, 0.1218], ["P", 0.625, 0.125, 0.1218], ["P", 0.875, 0.375, 0.1218], ["P", 0.625, 0.625, 0.1218], ["P", 0.875, 0.875, 0.1218], ["In", 0.0022, 0.9996, 0.0793], ["In", 0.2499, 0.2519, 0.0812], ["In", 0.9908, 0.5091, 0.0821], ["In", 0.2477, 0.7545, 0.0811], ["In", 0.512, 0.9888, 0.0799], ["In", 0.7567, 0.243, 0.0801], ["In", 0.5017, 0.4991, 0.0821], ["In", 0.7611, 0.7379, 0.0799], ["P", 0.124, 0.3902, 0.0462], ["P", 0.3841, 0.1238, 0.0445], ["P", 0.1243, 0.8734, 0.0367], ["P", 0.3762, 0.6262, 0.0436], ["P", 0.6377, 0.3819, 0.0415], ["P", 0.8794, 0.1175, 0.0332], ["P", 0.6418, 0.8581, 0.0371], ["P", 0.8843, 0.6245, 0.0338], ["In", 0.0106, 0.2661, 0.0028], ["In", 0.2645, 0.9992, 0.0032], ["In", 0.0391, 0.7307, 0.9879], ["In", 0.2343, 0.5235, 0.0018], ["In", 0.5262, 0.2371, 0.0078], ["In", 0.7897, 0.9504, 0.9936], ["In", 0.5051, 0.728, 0.9998], ["In", 0.7744, 0.4707, 0.994], ["O", 0.0884, 0.1032, 0.7129], ["O", 0.9738, 0.5972, 0.953], ["O", 0.2369, 0.2719, 0.8171], ["O", 0.9994, 0.449, 0.9042], ["O", 0.2658, 0.2236, 0.5205], ["O", 0.1904, 0.2292, 0.5859], ["O", 0.8491, 0.1897, 0.598], ["O", 0.9564, 0.2154, 0.6644], ["O", 0.6389, 0.1532, 0.7464], ["O", 0.8801, 0.832, 0.512], ["O", 0.241, 0.4211, 0.6945], ["P", 0.4567, 0.5527, 0.9263], ["P", 0.8277, 0.8116, 0.7734], ["O", 0.1324, 0.4206, 0.8516], ["O", 0.42, 0.8369, 0.4187], ["P", 0.2511, 0.3475, 0.663], ["P", 0.6915, 0.6306, 0.565], ["P", 0.7382, 0.1186, 0.6096], ["P", 0.3788, 0.9641, 0.8139], ["P", 0.9818, 0.8834, 0.4945], ["O", 0.0244, 0.293, 0.8076], ["O", 0.1886, 0.3941, 0.6275], ["P", 0.0088, 0.0369, 0.5499], ["Sc", 0.9691, 0.7521, 0.8359], ["O", 0.7476, 0.1679, 0.6501], ["Sc", 0.3868, 0.3452, 0.5273], ["O", 0.6854, 0.8091, 0.4582], ["P", 0.7235, 0.2649, 0.9261], ["O", 0.9904, 0.4183, 0.4547], ["P", 0.4462, 0.8874, 0.9438], ["P", 0.1839, 0.8823, 0.6647], ["O", 0.2639, 0.2689, 0.9341], ["O", 0.7197, 0.5317, 0.9442], ["O", 0.5138, 0.4386, 0.6877], ["O", 0.4672, 0.257, 0.9535], ["O", 0.6048, 0.0911, 0.9844], ["O", 0.9873, 0.0635, 0.7786], ["P", 0.1998, 0.113, 0.691], ["O", 0.671, 0.3633, 0.9031], ["O", 0.9301, 0.8108, 0.889], ["Sc", 0.9607, 0.9632, 0.7091], ["O", 0.1074, 0.8557, 0.6274], ["O", 0.0632, 0.2003, 0.9405], ["O", 0.382, 0.27, 0.7659], ["O", 0.5042, 0.219, 0.6885], ["O", 0.1464, 0.1458, 0.4343], ["O", 0.2574, 0.0413, 0.5597], ["O", 0.2072, 0.7994, 0.8657], ["O", 0.6176, 0.4096, 0.4569], ["O", 0.707, 0.8295, 0.7687], ["O", 0.5783, 0.9944, 0.4593], ["O", 0.8994, 0.7155, 0.4434], ["O", 0.6827, 0.5745, 0.4234], ["P", 0.0763, 0.5175, 0.8745], ["O", 0.5005, 0.2676, 0.492], ["O", 0.1949, 0.2247, 0.6669], ["O", 0.1637, 0.5798, 0.8959], ["O", 0.2958, 0.7403, 0.461], ["O", 0.0046, 0.5895, 0.8501], ["P", 0.2128, 0.1518, 0.5502], ["O", 0.18, 0.1942, 0.9954], ["O", 0.7156, 0.7487, 0.5773], ["O", 0.8773, 0.9038, 0.8087], ["O", 0.3484, 0.3843, 0.4369], ["O", 0.8026, 0.5074, 0.4763], ["O", 0.973, 0.9974, 0.9194], ["O", 0.2913, 0.8245, 0.6622], ["O", 0.7194, 0.9809, 0.9411], ["O", 0.3801, 0.6387, 0.9107], ["P", 0.8612, 0.2483, 0.6417], ["O", 0.4086, 0.9055, 0.9847], ["Sc", 0.8564, 0.3995, 0.5756], ["P", 0.6901, 0.5015, 0.9048], ["O", 0.492, 0.566, 0.9659], ["O", 0.7203, 0.2495, 0.4906], ["P", 0.9932, 0.9143, 0.6173], ["O", 0.9236, 0.407, 0.5217], ["O", 0.5058, 0.0033, 0.9294], ["O", 0.0648, 0.7826, 0.4808], ["O", 0.6265, 0.164, 0.5924], ["O", 0.038, 0.0203, 0.5914], ["O", 0.3285, 0.832, 0.8068], ["P", 0.5054, 0.6029, 0.543], ["O", 0.4824, 0.6453, 0.4455], ["O", 0.3428, 0.3844, 0.9883], ["O", 0.6358, 0.163, 0.9182], ["O", 0.1273, 0.4423, 0.9601], ["O", 0.4256, 0.6958, 0.5447], ["P", 0.0111, 0.4768, 0.9473], ["O", 0.5749, 0.3299, 0.6319], ["O", 0.9233, 0.8465, 0.5911], ["O", 0.0764, 0.1419, 0.5374], ["P", 0.3676, 0.3358, 0.9508], ["O", 0.6847, 0.3549, 0.5731], ["O", 0.8723, 0.708, 0.7946], ["P", 0.2138, 0.8559, 0.8285], ["P", 0.2709, 0.3318, 0.7751], ["O", 0.9012, 0.8429, 0.9608], ["O", 0.8349, 0.229, 0.9101], ["O", 0.7795, 0.0819, 0.7903], ["P", 0.9703, 0.8693, 0.9237], ["O", 0.926, 0.3957, 0.9679], ["P", 0.0085, 0.6799, 0.4601], ["Sc", 0.0187, 0.2217, 0.7556], ["O", 0.3993, 0.0232, 0.7779], ["O", 0.3467, 0.8648, 0.9202], ["O", 0.0609, 0.9362, 0.5257], ["O", 0.0876, 0.8223, 0.9355], ["O", 0.8854, 0.0416, 0.5424], ["P", 0.4934, 0.3317, 0.6695], ["O", 0.5595, 0.5374, 0.8996], ["O", 0.2446, 0.988, 0.8296], ["O", 0.8005, 0.3945, 0.4192], ["P", 0.1207, 0.2956, 0.8348], ["O", 0.8143, 0.05, 0.7214], ["P", 0.5868, 0.2964, 0.5911], ["P", 0.6116, 0.2668, 0.4718], ["O", 0.2419, 0.4173, 0.5601], ["P", 0.1832, 0.1757, 0.9534], ["Sc", 0.4581, 0.1474, 0.7402], ["O", 0.1747, 0.2797, 0.7517], ["P", 0.9294, 0.4697, 0.4869], ["O", 0.4698, 0.4914, 0.5264], ["O", 0.2336, 0.0596, 0.9475], ["O", 0.6002, 0.2092, 0.4334], ["O", 0.938, 0.9628, 0.6509], ["O", 0.2045, 0.6726, 0.9728], ["O", 0.1027, 0.2175, 0.8672], ["O", 0.9868, 0.5923, 0.4927], ["O", 0.8441, 0.2384, 0.7488], ["Sc", 0.9704, 0.142, 0.8918], ["O", 0.9124, 0.0772, 0.8445], ["O", 0.1954, 0.0212, 0.6595], ["Sc", 0.7816, 0.8914, 0.5564], ["O", 0.0351, 0.3784, 0.5827], ["O", 0.7597, 0.5408, 0.8747], ["O", 0.7417, 0.9964, 0.6021], ["O", 0.9668, 0.9628, 0.4627], ["O", 0.7939, 0.5551, 0.5682], ["O", 0.2728, 0.4536, 0.781], ["P", 0.7647, 0.1354, 0.7484], ["O", 0.6332, 0.6313, 0.525], ["P", 0.6086, 0.8861, 0.4803], ["O", 0.102, 0.8703, 0.6964], ["O", 0.4612, 0.9713, 0.8436], ["O", 0.3729, 0.3232, 0.6472], ["O", 0.093, 0.6315, 0.4325], ["O", 0.5773, 0.5807, 0.5821], ["P", 0.618, 0.0578, 0.9443], ["P", 0.161, 0.3618, 0.5863], ["O", 0.4754, 0.2944, 0.5716], ["O", 0.7215, 0.2921, 0.9665], ["O", 0.8366, 0.3694, 0.6321], ["O", 0.4877, 0.8207, 0.4845], ["P", 0.726, 0.4711, 0.4428], ["O", 0.3901, 0.4316, 0.922], ["O", 0.9083, 0.8405, 0.7418], ["Sc", 0.2321, 0.7292, 0.9163], ["O", 0.3071, 0.1054, 0.7121], ["P", 0.4221, 0.7561, 0.4531], ["P", 0.8935, 0.0351, 0.8059], ["O", 0.5387, 0.798, 0.947], ["O", 0.652, 0.9104, 0.5184], ["O", 0.1032, 0.8302, 0.8092]]}, "definitions": "The barrier for holes is the channel's valence edge less the insulator's, and that for electrons is the insulator's conduction edge less the channel's. By our own rule, the glass's valence edge passes over one filled level for every 20 anions, which in oxides usually puts it 0.2 to 0.7 eV under the highest, and with nitrogen can put it further. Its conduction edge passes over up to as many empty levels that are spread over fewer than ten atoms.", "run_times": ["r²SCAN and HSE06 on the channel's crystal in our DFT code (8 atoms): 28 s on 16 vCPUs (AMD EPYC).", "melt, quench and vibrations of the glass with PET-MAD, 6 runs (112 atoms): 2,142 to 3,061 s each on 4 vCPUs (AMD EPYC).", "r²SCAN relaxation of the glass in our DFT code, 5 runs (112 atoms): 196 to 743 s each on 16 vCPUs (AMD EPYC, Intel Xeon).", "levels of the glass in our DFT code, once with HSE06 and twice with dielectric-dependent PBE0, 5 runs (112 atoms): 290 to 446 s each on 16 vCPUs (AMD EPYC, Intel Xeon).", "r²SCAN relaxation of the glass in our DFT code, with no result: 1,686 s on 16 vCPUs (Intel Xeon).", "melt and quench of the insulator on the channel with PET-MAD, 10 runs (252 atoms): 598 to 1,652 s each on 16 vCPUs (AMD EPYC, Intel Xeon).", "r²SCAN relaxation of the stack in our DFT code, 10 runs (252 atoms): 284 to 575 s each on 16 vCPUs (AMD EPYC, Intel Xeon)."]}